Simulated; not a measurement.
{"formula": "Gd6MoO12", "space_group": "R-3", "property": "vacancy", "of": {"defect": "Mo vacancy", "charge": 0}, "method": {"name": "r²SCAN supercell, relaxed in a fixed cell", "program": "dft", "known_error": "In 25 pure metals the vacancy's energy was 0.3 eV from the measured one on average and up to 1.1 eV off, and five vacancies other than O's in compounds with a gap were 0.2 to 1.1 eV too low; no alloy or metallic compound was checked, and of magnetic compounds only two oxides, whose O vacancies were 0.3 and 0.9 eV too high."}, "notes": ["It is in an antiferromagnetic supercell of 114 atoms that repeats every 11.8 Å.", "In the compound the chemical potential of Mo is at most its element's, and wherever it is lower, the vacancy costs less by as much.", "Only the neutral defect was calculated, though in a crystal with a gap a charged one may cost less.", "The remaining notes are on the crystal's structure and ground state.", "The gap in r²SCAN is typically 20 to 30% too narrow, by our tests.", "r²SCAN can choose the wrong magnetic order, or give one to a crystal that really has none."], "caution": "Some of these results are doubtful; see the notes after them.", "structure": {"cell": {"a": 9.884, "c": 9.473}, "sites": [["Gd", "18f", 0.0445, 0.2563, 0.6447], ["Mo", "3a", 0, 0, 0], ["O", "18f", 0.0342, 0.2243, 0.4014], ["O", "18f", 0.0392, 0.1812, 0.8895]], "relaxed_in": "r²SCAN", "starting_structure": "a guess, made by putting other elements into another crystal's structure, and relaxing or resizing it with learned potentials"}, "values": {"formation_energy_with_its_atom_put_in_its_element_eV": 14.54, "the_same_with_no_atom_moved_eV": 18.26, "element_as": "bcc Mo (space group Im-3m)", "change_of_net_moment_muB": 2.0}, "ground_state": {"method": "r²SCAN", "program": "dft", "energy_above_hull_meV_per_atom": 0, "magnetic_order": "antiferromagnetic"}, "notes_on_the_results": {"notes": ["Relaxing moves the nearest atoms: 6 O by between 1.18 Å inwards and 0.44 Å outwards. That counts only the distance from the site, and the whole move is up to 2.03 Å. The distances that shorten by 0.4 Å or more, to under 3.6 Å, are 1 Gd–O from 2.68 to 2.27 Å, 1 O–O from 2.65 to 1.38 Å, 1 O–O from 2.83 to 1.38 Å, 1 Gd–O from 4.08 to 3.08 Å, 1 Gd–O from 5.25 to 3.40 Å, 1 O–O from 2.65 to 2.24 Å and 1 more, which may include new bonds.", "The crystal's gap in r²SCAN is 2.42 eV, and the vacancy leaves 2.0 empty states in it, about 0.9 eV above the valence band. Its filled levels lie up to about 0.2 eV above the valence band.", "Many real oxides, nitrides and halides trap a hole on one or two anions beside a cation's vacancy, and a functional without exact exchange tends to spread it. So such a vacancy's empty levels may lie much deeper in the gap, and nothing here shows that it is a shallow acceptor.", "A learned potential (PET-OMat) gave DFT its first guess. It also pushed the atoms around this vacancy to look for other minima, and the lowest that it reached in that way led DFT to a higher form. Six further starting structures for DFT had a new bond or two between the vacancy's anions, or one anion moved into the empty site. One of the second kind gave the lowest form. Also relaxed: the same site from a starting structure with bonded anions, 0.02 eV higher (its largest move is O's 1.10 Å, its shortest new contact is O–O at 1.34 Å and its highest filled level lies about 0.4 eV above the valence band); the same site from a starting structure with bonded anions, 0.11 eV higher (its largest move is O's 1.12 Å, its shortest new contact is O–O at 1.34 Å and its highest filled level lies about 0.4 eV above the valence band); the same site from a pushed guess, 0.63 eV higher (its largest move is O's 1.37 Å and its shortest new contact is O–O at 1.26 Å); the same site from a starting structure with bonded anions, 0.67 eV higher; the same site from a starting structure with bonded anions, 0.75 eV higher; the same site from a starting structure with bonded anions, 1.28 eV higher; the same site from the undistorted crystal, 1.65 eV higher."]}, "run_times": {"this_property": ["The learned potential PET-OMat, relaxations of a supercell with a vacancy (113 atoms, 1 defect position): 55 s on 16 vCPUs (AMD EPYC).", "r²SCAN relaxation in a fixed cell, 9 runs (4 k-points, spin-polarised): from 1.8 min (113 atoms, 8 steps) to 9.7 min (113 atoms, 18 steps) on 16 vCPUs, summing to 57 min.", "r²SCAN single point, 2 runs (19 atoms, spin-polarised): 36 s (24 k-points) and 81 s (72 k-points) on 4 vCPUs (Intel Xeon).", "r²SCAN single point, 5 runs (113 atoms, spin-polarised): from 57 s (4 k-points) to 6.7 min (12 k-points) on 16 vCPUs, summing to 17 min.", "Together these used 20 vCPU-hours.", "Its runs, timed or not, include those on the perfect crystal, but not any shared ones behind its element's energy."]}}